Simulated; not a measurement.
{"material": "amorphous B₅₀Si₅₀ oxynitride with 23% N", "family": "silicate glasses and oxynitrides", "design": {"base": "B", "second": "Si", "second_percent": 50, "third": null, "third_percent": 0, "fourth": null, "fourth_percent": 0, "nitrogen": 23}, "nominal_atomic_percent": {"B": 19.46, "N": 14.05, "O": 47.03, "Si": 19.46}, "method": "The learned potential PET-MAD-S 1.6 cooled 6 melts of about 100 atoms (starting temperature 4200 to 4400 K) at 110 to 120 K/ps, with its pressure corrected to DFT's, to 45% of their starting temperature, and then to 300 K in a few ps. r²SCAN+rVV10 then relaxed each glass's atoms and volume at 0 K. Springs kept the hot anions from pairing. So fast a quench leaves more disorder than a real glass has, and the composition may really crystallise or unmix. VASP then calculated the cells in r²SCAN+rVV10 at one k-point, without spin. A cell counts as relaxed if no force is over 0.15 eV/Å. A learned potential proposes how the ions follow a strain or a field, and directions in which it slides are pinned. That can leave one cell's modulus a fifth too high. The moduli are Voigt's averages, an upper bound. Neighbours are counted within 1.32 times the cation's usual distance to its three nearest anions, and their means are over the cations. The mean bond length averages each kind of bond's median. The formation energy is from the elements' crystals and molecules, whose runs had their own cutoff and k-meshes, with no correction. The electrons' responses are plain r²SCAN's. The spectrum is of independent electrons on a finer mesh, with the empty bands raised by HSE06's shift. Tauc's line is fitted where α is 30,000 to 200,000 per cm, and no gap is given where it ends well below the cells' lowest transitions. The index is at 633 nm, from ε∞ in a finite field, with that spectrum's dispersion.", "check_against_measurements": {"summary": "Against measurements on dense films and bulk glasses of oxides and oxynitrides, this method's mean error, and its root-mean-square error in a change, were: density 1% low and 5% (45 cases); Young's modulus 18% low and 21% (29 cases); index 1% high and 3% (34 cases); dielectric constant κ 3% low and 37% (76 cases); Tauc gap 13% low and 23% (31 cases, and 1 with no value). Over amorphous materials of all sorts, they were 1% high and 2% for 50 bond lengths, and 1% high and 13% for 53 coordination numbers. No formation energy or thermal conductivity was compared.", "properties": {"density": {"bar": "met", "least_change_taken_as_resolved": "12%"}, "Young's modulus": {"bar": "missed, with an error in a change of 21% (23% among films), against a bar of 11% and 64% for predicting no change", "least_change_taken_as_resolved": "26%"}, "refractive index": {"bar": "missed, with an error in a change of 4.1% among films, against a bar of 3.5% and 19% for predicting no change", "least_change_taken_as_resolved": "7%"}, "dielectric constant κ": {"bar": "missed, with an error in a change of 37% (45% among films), against a bar of 15% and 90% for predicting no change", "least_change_taken_as_resolved": "57%"}, "Tauc gap": {"bar": "missed, with an error in a change of 23%, against a bar of 9% and 39% for predicting no change", "least_change_taken_as_resolved": "26%"}, "mean bond length": {"bar": "missed, with an error in a change of 2.7% among films, against a bar of 2% and 22% for predicting no change", "least_change_taken_as_resolved": "4%"}, "mean coordination number": {"bar": "missed, with an error in a change of 13% (15% among films), against a bar of 10% and 69% for predicting no change", "least_change_taken_as_resolved": "17%"}}}, "caution": "Some of these results are doubtful; see the notes after them.", "density_g_per_cm3": {"mean": 2.206, "standard_error": 0.037, "cells": 6}, "youngs_modulus_gpa": {"mean": 69.029, "standard_error": 6.524, "cells": 6}, "refractive_index": {"mean": 1.572, "standard_error": 0.01, "cells": 4}, "static_dielectric_constant": {"mean": 4.31, "standard_error": 0.082, "cells": 4}, "tauc_gap_ev": {"mean": 5.876, "standard_error": 0.269, "cells": 4}, "mean_coordination": {"mean": 3.472, "standard_error": 0.017, "cells": 6}, "mean_bond_length_angstrom": {"mean": 1.545, "standard_error": 0.003, "cells": 6}, "formation_energy_ev_per_atom": {"mean": -2.282, "standard_error": 0.012, "cells": 6}, "reuss_lower_bound_on_youngs_modulus_gpa": 55.01, "neighbours": {"B": {"N": {"number": 1.095, "median_distance_angstrom": 1.457}, "O": {"number": 1.828, "median_distance_angstrom": 1.368}}, "N": {"B": {"number": 1.512, "median_distance_angstrom": 1.457}, "Si": {"number": 1.333, "median_distance_angstrom": 1.726}}, "O": {"B": {"number": 0.752, "median_distance_angstrom": 1.368}, "Si": {"number": 1.27, "median_distance_angstrom": 1.624}}, "Si": {"N": {"number": 0.957, "median_distance_angstrom": 1.726}, "O": {"number": 3.06, "median_distance_angstrom": 1.624}}}, "spectrum": {"note": "Near and below the gap it includes the defect states that so fast a quench leaves.", "photon_energy_ev": [4.9, 5.4, 5.9, 6.4, 6.9, 7.4, 7.9, 8.4, 8.9], "epsilon_2": [0.003, 0.014, 0.033, 0.085, 0.343, 0.577, 0.914, 1.085, 1.298]}, "notes_on_the_results": {"known_limit": "Over the 6 cells of amorphous B₅₀Si₅₀ oxynitride with 23% N, 10 of the 116 B atoms have only two neighbours. The learned potential's fast quench often leaves such atoms, so boron's coordination here, and the properties that depend on it, needn't be a real glass's.", "remarks": ["HSE06's highest filled and lowest empty levels at Γ, which may be a defect's, lie 6.07, 4.25, 4.23, 4.73 eV apart in the cells. It puts the six levels on each side of the gap 0.95 eV further apart, on average, than r²SCAN does.", "Tauc's line is fitted to the cells' mean r²SCAN spectrum of independent electrons, raised by that much, where α is 30,000 to 200,000 cm⁻¹. α first reaches 10,000 cm⁻¹ at 6.25 eV and 100,000 cm⁻¹ at 7.30 eV.", "The cells' own indices are 1.566, 1.547, 1.583, 1.593, and those cells' mean density is 2.183 g/cm³."]}, "run_times": ["melt and quench on the learned potential PET-MAD-S 1.6 (with VASP's single points, to correct its pressure), 6 runs (98 to 103 atoms): 5,808 to 8,683 s each on 4 vCPUs (AMD EPYC).", "r²SCAN+rVV10 relaxation in VASP, 6 runs (98 to 103 atoms): 261 to 765 s each on 16 vCPUs (AMD EPYC, Intel Xeon).", "r²SCAN response to a field in VASP, 4 runs (98 to 100 atoms): 813 to 1,705 s each on 16 vCPUs (AMD EPYC).", "r²SCAN response to a field in VASP (again, by damped steps, as the Born charges had missed their sum rule), 2 runs (98 to 100 atoms): 809 to 1,367 s each on 16 vCPUs (AMD EPYC, Intel Xeon).", "r²SCAN+rVV10 force constants in VASP, 4 runs (98 to 100 atoms): 458 to 718 s each on 16 vCPUs (AMD EPYC, Intel Xeon).", "r²SCAN+rVV10 elastic constants in VASP, 6 runs (98 to 103 atoms): 692 to 1,135 s each on 16 vCPUs (AMD EPYC, Intel Xeon).", "HSE06 levels in VASP, 4 runs (98 to 100 atoms): 89 to 145 s each on 16 vCPUs (AMD EPYC).", "r²SCAN optical spectrum in VASP, 4 runs (98 to 100 atoms): 376 to 505 s each on 16 vCPUs (AMD EPYC, Intel Xeon)."]}